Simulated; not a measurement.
{"formula": "BaMoO4", "space_group": "I4_1/a", "property": "barrier to an ion's migration", "of": {"ion": "Ba", "charge": 2, "mechanism": "vacancy", "path": "the easiest"}, "method": {"name": "HSE06 in a supercell, on paths from nudged elastic bands in the learned potential PET-MAD", "program": "The DFT code, with UPET 0.3.1 and ASE 3.30 for the paths", "known_error": "In our tests on 21 barriers of charged defects in insulators, nearly all of them vacancies, HSE06 missed the measured one by 0.16 eV on average and was too low in 17, where r²SCAN missed by 0.13 eV."}, "notes": ["The barrier is the least energy, above the lowest form of one isolated vacancy, at which the hops that were found join into an endless path. The energy to make the vacancy, its binding to other defects, and zero-point motion are left out.", "The supercell has 96 atoms and repeats every 11.2 Å, with the crystal's lattice held. The vacancy is made by removing Ba²⁺, against a uniform background charge, so no polaron goes with it. The lattice is r²SCAN's, and HSE06's own could give another barrier. The potential has no notion of charge, so its own energies may be those of another charge.", "The potential's own values and the size corrections come from structures that the learned potential PET-MAD relaxed and DFT didn't. The potential was trained on r²SCAN, and has no notion of charge.", "Each energy has its own size correction, for the strain between the defect and its periodic copies, which the potential finds in a cell of 192 atoms. By a sum over point charges, the charge's interaction with its copies makes the barrier too high by about 0.5 eV divided by the static permittivity, which wasn't calculated.", "HSE06 samples the supercell's whole zone with one special k-point.", "Fixed settings of the search for hops, unless a run says otherwise: BFGS relaxes the defect's forms to 0.015 eV/Å or for 150 steps, whichever comes first. A band starts with 5 to 9 images between its ends, and has springs of 1 eV/Å² and the improved tangent. FIRE moves it to 0.3 eV/Å or for 25 steps, and then, with its top image climbing and looser limits for the others, to 0.04 eV/Å or for 80 steps. A band that passes a resting place is split there. A top image that hasn't settled is then moved on its own, by BFGS. A hop is given up if its ends relax to other places, if over 0.12 eV/Å is left on its top image, or if an atom jumps over 2.2 Å between images. In a larger cell BFGS relaxes each form and saddle to 0.01 eV/Å or for 110 steps, with a saddle kept from moving along its band. Any band still running 120 minutes into the search is stopped, and so is any relaxation at 180 minutes.", "Fixed settings of DFT's correction of a hop: it takes up to 10 quasi-Newton steps, which start from the potential's force constants and move no atom over 0.2 Å. They end once the next is predicted to change the energy by under 0.02 eV, or 0.06 after the last that is allowed, and that change is added. A saddle whose first forces reach 0.15 eV/Å (rms) is also tested by a step off it, if any step is left. HSE06 takes its own such steps after the semilocal functional's, from that one's geometry and force constants wherever it has settled the cell.", "The remaining notes are on the crystal's structure and ground state.", "In a wide-gap oxide of Ti, V, Nb, Ta, Mo or W, the gap in r²SCAN is typically 0 to 15% below the measured edge of absorption, by our tests."], "caution": "Some of these results are doubtful; see the notes after them.", "structure": {"origin_choice": 2, "cell": {"a": 5.616, "c": 12.758}, "sites": [["Ba", "4a", 0, 0.25, 0.125], ["Mo", "4b", 0, 0.25, 0.625], ["O", "16f", 0.1208, 0.0177, 0.7025]], "relaxed_in": "r²SCAN", "starting_structure": "a measured one from the Crystallography Open Database"}, "values": {"barrier_eV": 1.55, "path_crosses_the_crystal": "in all three directions", "hops_calculated_in_DFT": [{"between": "two Ba sites", "length_Å": 4.25, "direction": "along ⟨201⟩", "saddle_above_the_lowest_form_eV": 1.55}], "neighbours_of_the_moving_ion": {"at_the_limiting_saddle": "4 O at 2.41 to 2.75 Å, 2 more O at 3.26 to 3.42 Å and 4 Mo at 3.57 to 4.08 Å", "nearest_other_atom_there": "O at 3.63 Å", "nearest_O_there_had_they_not_moved": "1.60 to 2.80 Å", "nearest_O_when_it_is_on_its_lattice_site": "8 at 2.75 to 2.79 Å"}, "size_correction_in_the_barrier_eV": -0.07, "by_the_learned_potential_alone": {"barrier_eV": 1.53, "energies_along_the_limiting_hop_without_size_correction_eV": [0.0, 0.25, 0.78, 1.31, 1.6, 1.27, 0.74, 0.23, 0.01], "limiting_hop_bows_by_Å": 0.4}}, "ground_state": {"method": "r²SCAN", "program": "dft", "energy_above_hull_meV_per_atom": 0, "magnetic_order": "none"}, "notes_on_the_results": {"notes": ["For comparison, r²SCAN by the DFT code puts the limiting saddle 1.62 eV above the same form of the vacancy, with the same correction for the cell's size, where HSE06 has 1.55. The semilocal functional's forces were already small for the vacancy, which it left as the potential had relaxed it.", "On the vacancy as the potential had relaxed it, HSE06 found forces of 0.54 eV/Å (rms), and took 1 step, which moved atoms by up to 0.06 Å. On the saddle as r²SCAN had relaxed it, HSE06 found forces of 0.55 eV/Å (rms), and took 1 step, which moved atoms by up to 0.09 Å.", "In the supercell the potential has 1.60 eV for the saddle that limits its own easiest path, and on the same structures, with no atom moved, a second potential, PET-OMat, has 1.65 eV.", "The search follows a limited number of forms and hops, and can miss a lower path. Of 2 candidate hops, 1 was followed to a saddle.", "The remaining notes are on the crystal's structure and ground state.", "Learned potentials relaxed some other structures of this formula and put them higher, and DFT didn't calculate them, so one may still be lower."]}, "run_times": {"this_property": ["HSE06 single point, 6 runs: from 8 s (12 atoms, 16 k-points) to 1.7 min (95 atoms, 1 k-point, charged cell) on 16 vCPUs (AMD EPYC), summing to 8.1 min.", "r²SCAN single point, 4 runs: from 4 s (12 atoms, 16 k-points) to 39 s (95 atoms, 1 k-point, charged cell) on 4 vCPUs (AMD EPYC), summing to 1.9 min.", "The learned potential PET-MAD, relaxations and nudged elastic bands for a vacancy's hops (95 atoms, at least 1 path, minima and saddles relaxed again with 191 atoms): 8.6 min on 16 vCPUs (AMD EPYC).", "The learned potential PET-MAD, finite-difference Hessian to precondition DFT's steps, 2 runs (95 atoms): 76 to 81 s each on 4 vCPUs (Intel Xeon).", "Together these used 4.7 vCPU-hours."]}}